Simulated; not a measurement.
{"formula": "LaSe2F", "space_group": "Imma", "property": "plasma frequency and Fermi velocity", "method": {"name": "r²SCAN", "program": "The DFT code and BoltzTraP2 26.3.1", "known_error": "In our tests on 28 metals, its plasma frequencies missed the measured ones by 13% in the median and were mostly too high, most of all in the magnets Fe and FeSn, at 1.7 and 2.6 times the measured."}, "notes": ["BoltzTraP2 interpolated the bands from 12926 irreducible k-points. The sums over the Fermi surface are at 300 K, without spin–orbit coupling. The plasma frequency is Drude's, unscreened. All electrons are taken to have one mean free path λ, which isn't calculated. Correlations that make electrons heavier are left out.", "These are the figures of the magnetic order that is given, and can change much with that order."], "caution": "Some of these results are doubtful; see the notes after them.", "values": {"plasma_frequency_eV": 4.1, "rms_fermi_velocity_1e5_m_per_s": 12.1, "resistivity_times_mean_free_path_1e-16_ohm_m2": 35.7, "lowest_plasma_frequency_eV": 0.26, "highest_plasma_frequency_eV": 5.59, "resistivity_times_mean_free_path_along_best_axis_1e-16_ohm_m2": 20.5, "resistivity_times_mean_free_path_along_worst_axis_1e-16_ohm_m2": null, "spin_polarisation_of_current_percent": 0}, "structure": {"cell": {"a": 4.295, "b": 5.94, "c": 14.414}, "sites": [["La", "4e", 0, 0.25, 0.3753], ["Se", "4a", 0, 0, 0], ["Se", "4e", 0, 0.25, 0.7088], ["F", "4e", 0, 0.25, 0.2025]], "relaxed_in": "r²SCAN", "starting_structure": "a calculated one from the Alexandria database"}, "ground_state": {"method": "r²SCAN", "program": "dft", "energy_above_hull_meV_per_atom": 91, "magnetic_order": "ferromagnetic", "kind_of_order_is_decided_in_this_method": false}, "notes_on_the_results": {"notes": ["The plasma frequency is 5.59 eV along b, 4.36 along a and 0.26 along c, with a root mean square of 4.10.", "The resistivity times λ is 20.5 × 10⁻¹⁶ Ω m² along b, 28.5 along a and 8400 along c, with a harmonic mean of 35.7. A product of over 999 isn't given as a value, since it is only rough, and the k-mesh's noise can make it far too low.", "The mean plasma frequency is 2.90 eV for the majority spin and 2.90 eV for the minority spin, which add in squares. In these sums the two spins have 0.05 and 0.05 states per eV and atom, with root-mean-square velocities of 12.1 and 12.1 × 10⁵ m/s. With one relaxation time, the current's spin polarisation is 0%.", "The remaining notes are on the crystal's structure and ground state.", "The magnetic order is undecided, since no order with opposed spins was tried. DFT often gives a metal weak moments that the real one lacks, so this one's may not be real."]}, "run_times": {"this_property": ["r²SCAN single point with band energies, 21 runs (8 atoms, 480 k-points, spin-polarised): from 10 s (bands at 192 k-points) to 1.7 min (bands at 1,436 k-points) on 16 vCPUs, summing to 17 min.", "BoltzTraP2, band interpolation and Boltzmann transport, 4 runs (8 atoms, 4 bands): from 5 s (192 irreducible k-points) to 13 s (1,268 irreducible k-points) on 4 vCPUs (AMD EPYC), summing to 32 s.", "BoltzTraP2, band interpolation and Boltzmann transport, 2 runs (8 atoms, 4 bands): 51 s (4,098 irreducible k-points) and 11 min (12,926 irreducible k-points) on 32 vCPUs (Intel Xeon).", "Together these used 11 vCPU-hours."]}}